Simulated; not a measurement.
{"formula": "GdLuCu2O2Te2", "space_group": "P4mm", "property": "relaxed structure and formation energy", "method": {"name": "r²SCAN", "program": "our DFT code", "known_error": "On compounds other than oxides and halides in our tests, it missed measured formation enthalpies by 0.06 eV per atom and volumes by 1.6% on average. Its competing phases and elements may have used any of our builds. Put on one zero, their energies agreed within 0.13 meV per atom in nine of ten, but about one magnetic run in fifty ended in another state."}, "notes": ["A learned potential took the relaxation's first steps, and DFT finished it. No distortion of lower symmetry was looked for, except any that an order of spins or orbitals brings, so the crystal may be unstable against one.", "The values with spin–orbit coupling rest on a further run, with no atom moved and the spins started along c. All the others leave it out.", "The hull is built from a list of measured and predicted phases of these elements, in the same method. Most of those were relaxed by a learned potential and then loosely by DFT, which in a few left the potential's cell as it was.", "In our tests the cohesive energies of 22 transition metals missed by 0.4 eV per atom on average, and a compound carries its elements' errors in proportion.", "A label such as Te1 counts that element's sites, in the structure's order.", "Our list of phases has no other structure of this formula, so none was compared.", "Its gap is called direct or indirect in the zone of the magnetic cell, which is twice as large as the crystal's primitive cell and folds its bands.", "The gap in r²SCAN is typically 20 to 30% too narrow, by our tests.", "With spin–orbit coupling a gap in r²SCAN is usually too narrow, so it needn't be nearer the real one than the gap without.", "r²SCAN can choose the wrong magnetic order, or give one to a crystal that really has none."], "structure": {"cell": {"a": 3.966, "c": 9.39}, "sites": [["Gd", "1a", 0, 0, 0], ["Lu", "1b", 0.5, 0.5, 0.2291], ["Cu", "2c", 0.5, 0, 0.6164], ["O", "2c", 0.5, 0, 0.1224], ["Te", "1a", 0, 0, 0.4299], ["Te", "1b", 0.5, 0.5, 0.8033]], "relaxed_in": "r²SCAN", "before_relaxation": {"source": "a calculated one from the Open Quantum Materials Database", "space_group": "P4mm", "cell": {"a": 3.976, "c": 9.397}, "sites": [["Gd", "1a", 0, 0, 0], ["Lu", "1b", 0.5, 0.5, 0.2266], ["Cu", "2c", 0.5, 0, 0.6166], ["O", "2c", 0.5, 0, 0.122], ["Te", "1a", 0, 0, 0.4282], ["Te", "1b", 0.5, 0.5, 0.8055]]}}, "values": {"formation_energy_eV_per_atom": -1.962, "energy_above_hull_meV_per_atom": 52, "cohesive_energy_eV_per_atom": 5.26, "band_gap_eV": 1.55, "gap_is_direct": true, "least_direct_gap_eV": 1.55, "density_g_per_cm3": 8.39, "volume_Å3_per_atom": 18.46, "magnetic_order": "antiferromagnetic", "kind_of_order_is_decided_in_this_method": true, "net_moment_μB_per_formula_unit": 0.0, "formation_energy_with_spin_orbit_eV_per_atom": -1.954, "band_gap_with_spin_orbit_eV": 1.3, "dimensions_of_bonding": 3, "is_polar": true, "nearest_neighbours_Å": {"Lu–O": 2.22, "Gd–O": 2.29, "Cu–Te": 2.65}, "neighbours": {"Gd": "4 O at 2.29 Å and 4 Te at 3.36 Å [GdO₄Te₄ square antiprism; 1 more Te at 4.04 Å]", "Lu": "4 O at 2.22 Å and 4 Te at 3.38 Å [LuO₄Te₄ square antiprism; 1 more Te at 4.00 Å]", "Cu": "4 Te at 2.65 Å and 4 Cu at 2.80 Å [CuTe₄ tetrahedron, angles 97 to 116°]", "O": "2 Lu at 2.22 Å and 2 Gd at 2.29 Å", "Te1": "4 Cu at 2.65 Å and 4 Lu at 3.38 Å", "Te2": "4 Cu at 2.65 Å and 4 Gd at 3.36 Å"}, "shortest_distances_of_other_pairs_Å": {"Gd–Lu": 3.53, "Gd–Gd": 3.97, "Lu–Lu": 3.97}, "lowest_mixture_of_other_formulas": [{"formula": "Cu7Te4", "space_group": "P-3m1", "share_of_atoms": 0.344, "formation_energy_eV_per_atom": -0.081, "structure_is_from": "OQMD"}, {"formula": "Gd2O2Te", "space_group": "I4/mmm", "share_of_atoms": 0.312, "formation_energy_eV_per_atom": -3.189, "structure_is_from": "the Materials Project"}, {"formula": "Lu2O2Te", "space_group": "Pnma", "share_of_atoms": 0.312, "formation_energy_eV_per_atom": -3.165, "structure_is_from": "our own calculations"}, {"formula": "Cu", "share_of_atoms": 0.031}], "energy_above_that_mixture_meV_per_atom": 52}, "repeats": [{"of": "relaxation and ground state", "report": ["VASP relaxed GdLuCu₂O₂Te₂ again in r²SCAN, from our DFT code's structure but with its own starting spins, with VASP's own PAW files and energies of the elements. Our DFT code's values are in brackets.", "It has space group P4mm, with a = 3.971 Å (3.966 Å), c = 9.390 Å (9.390 Å), and no atom shifted by more than 0.006 Å within the cell.", "Formation energy: −1.962 eV per atom (−1.962).", "Volume: 18.51 Å³ per atom (18.46).", "Gap: 1.39 eV (1.55).", "Net moment: 7.00 μB per formula unit (0.00).", "Largest site moment: 6.85 μB (6.85).", "Magnetism: undecided, since the lowest states are too close to rank with confidence. One has opposed spins and no net moment, and the results here are for another, which is ferromagnetic, with a net moment of 7.00 μB per formula unit (μ₀M = 0.551 T). The moments within atomic spheres, whose radii are about 0.4 of each atom's shortest bond and so grow with it, are Gd 6.85 μB.", "No state is clearly lower than this one, of those found from six collinear starts. On the structure relaxed from parallel spins, rougher runs with fewer k-points give the states these energies in meV per Gd, by the share of Gd–Gd pairs that are opposed: all at 3.97 Å and none at 9.39 Å, −2.9; all at 3.97 Å and all at 9.39 Å, −2.1; half at 3.97 Å and none at 9.39 Å, −1.3; half at 3.97 Å and all at 9.39 Å, −0.5; parallel, 0. With the full k-points, and relaxed only where that promised a gain, the best other state lies 2.4 meV per Gd lower. That is within these runs' error, and here parallel spins are shown. The list leaves out further states, from −0.3 up."], "run_times": {"this_calculation": ["The learned potential PET-OMat, finite-difference Hessian to precondition DFT's relaxation (8 atoms): 10 s on 4 vCPUs (AMD EPYC)."]}}], "notes_on_the_results": {"notes": ["Through its 4 O and 4 Te, Gd shares faces with 4 Gd, edges with 4 Lu and 4 Cu, and corners with 4 Gd and 8 Cu. Through its 4 O and 4 Te, Lu shares faces with 4 Lu, edges with 4 Gd and 4 Cu, and corners with 4 Lu and 8 Cu. Through its 4 Te, Cu shares edges with 2 Gd, 2 Lu and 4 Cu, and corners with 4 Gd, 4 Lu and 4 Cu (Cu–Te–Cu 97°).", "The formation energy is relative to ferromagnetic hcp Gd, hcp Lu (ferromagnetic in r²SCAN, unlike the real metal; the moments lower that metal by about 25 meV per Lu atom), fcc Cu, O₂ molecules and trigonal Te."]}, "run_times": {"relaxation_and_ground_state": ["The learned potential PET-OMat, first guess at the structure, which DFT may not use (8 atoms): 13 s on 4 vCPUs (AMD EPYC).", "Our DFT code, r²SCAN single point, 10 runs (spin-polarised): from 14 s (8 atoms, 64 k-points, light settings) to 1.8 min (16 atoms, 128 k-points) on 4 vCPUs (Intel Xeon), summing to 6.0 min.", "Our DFT code, r²SCAN relaxation (8 atoms, 64 k-points, spin-polarised, 6 steps): 32 s on 4 vCPUs (Intel Xeon).", "Our DFT code, r²SCAN single point with band energies, 2 runs (16 atoms, 128 k-points, spin-polarised): 80 s (bands at 43 k-points) and 2.0 min (bands at 20 k-points) on 16 vCPUs (Intel Xeon).", "Our DFT code, r²SCAN single point with band energies (16 atoms, 36 k-points, bands at 12 k-points, spin-polarised): 71 s on 4 vCPUs (Intel Xeon).", "Our DFT code, r²SCAN+SOC single point with band energies, 2 runs (16 atoms, 36 k-points): 75 s (with a search for the band edges over many further k-points) and 77 s (bands at 12 k-points) on 16 vCPUs (Intel Xeon).", "Together these used 2.1 vCPU-hours."]}}